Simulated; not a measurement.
{"formula": "CaScMg", "space_group": "P4/nmm", "property": "magnetic moments under pressure", "method": {"name": "r²SCAN, from cells of slightly less and more volume with the shape and atoms relaxed, at 0 K", "program": "dft", "known_error": "In our tests of r²SCAN on three strongly magnetic metals, the net moment's fall with pressure was within 12% of the measured one in two of them, but three times too small in YFe₂, and in 29 crystals whose d ln m/d ln V was 1 or more, another meta-GGA found no magnetic order in half, and typically differed by a factor of two in the rest."}, "notes": ["The remaining notes are on the crystal's structure and ground state.", "r²SCAN can give a metal moments that are too large, or that the real one lacks, and can choose the wrong order."], "values": {"log_moment_slope_with_log_volume": 0.28, "hydrostatic_bulk_modulus_GPa": 31.8}, "structure": {"origin_choice": 2, "cell": {"a": 3.744, "c": 12.581}, "sites": [["Ca", "2c", 0.25, 0.25, 0.1213], ["Sc", "2c", 0.25, 0.25, 0.428], ["Mg", "2c", 0.25, 0.25, 0.7037]], "relaxed_in": "r²SCAN", "starting_structure": "a calculated one from the Alexandria database"}, "ground_state": {"method": "r²SCAN", "program": "dft", "energy_above_hull_meV_per_atom": 49, "magnetic_order": "antiferromagnetic"}, "notes_on_the_results": {"notes": ["With 2% less and more volume (steps of 0.02 in ln V), and the shape and atoms relaxed, in the same magnetic order, the pressure changes by +0.66 and −0.61 GPa, which is a bulk modulus of 31.8 GPa. Each 1% of volume changes a by 0.33% and c by 0.35%.", "The integral of the spin density's size, which is 0.32 μB per atom, changes by −0.65% when squeezed and by +0.49% when stretched, so d ln m/d ln V is 0.28."]}, "run_times": {"this_property": ["r²SCAN relaxation in a fixed cell, 5 runs (12 atoms, 242 k-points, spin-polarised): from 22 s to 61 s (both of those: 1 step) on 16 vCPUs, summing to 3.4 min."]}}